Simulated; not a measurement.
{"fragment": "cyclo[CH2CH2CH2CHCH]", "formula": "C5H8", "face": "IrSi(011)", "about": "Part of a network of reactions for the thermal atomic layer deposition of IrSi on itself. The slab was cut from the crystal at rev-vdW-DF2's lattice (a = 5.556, b = 3.295, c = 6.265 Å), and is 7.4 Å thick, with its lowest 50% of atoms held and Si outermost. In rev-vdW-DF2 it had the lowest surface energy, by only 1 to 3%, of 38 endings of 9 low-index faces that aren't polar, each in its smallest cell, at chemical potentials midway between those of the film's equilibria with its two neighbouring solids. In rev-vdW-DF2's tests of this slab with Cl, CO and an adatom, a finer k-mesh than the energies' moved an energy of adsorption by up to 0.03 eV (1.6%), and more held layers by 0.07 eV (4.1%), where the percentages are of those energies' mean size.", "method": "Plane-wave PAW DFT. rev-vdW-DF2 made the structures and vibrations, from starts that learned potentials proposed, and r²SCAN+rVV10, optB88-vdW and RPBE are single points on those structures. optB88-vdW is close kin to rev-vdW-DF2, so their agreement shows little, and RPBE has no dispersion, so it binds large fragments too weakly. A star marks what is adsorbed. Each fragment is alone in its cell on a clean face, where a film that grows is crowded and rough. Energies are electronic, with no zero-point energy unless they say so. The slab is Ir48Si48, with its lowest 48 atoms held, in a cell of 1.57 nm² by 25 Å, with a dipole correction. Its k-mesh is 2×2 shifted for structures and 2×2 shifted for energies, which are extrapolated from a Gaussian smearing of 0.2 eV. Each energy had a search for lower electronic states. rev-vdW-DF2's also tested for a magnet, and the other methods have spin only where it found one. Free molecules and solids were relaxed in rev-vdW-DF2 too, in cells and meshes of their own, and each method has one cutoff for them and the slab. Atoms count as bonded within 1.22 times the sum of their covalent radii plus 0.1 Å, and hollows of different stacking aren't told apart. Wavenumbers are with the slab held still, so by the reduced mass the stretch of a bond to one of its atoms is too low, by up to about half where that atom is much the lighter.", "search": "The learned potential PET-MAD relaxed 112 starts, which were made by docking it at random sites. It then tried 96 changes to the lowest. Another learned potential relaxed 144 more starts. DFT relaxed 5 of the proposed structures.", "known_errors": ["Against 9 binding energies of H, O and small molecules on Ru, Rh and Ir, derived from measurements, the mean absolute error was 0.33 eV (29% of the mean size) in rev-vdW-DF2, 0.49 (43%) in r²SCAN+rVV10, 0.33 (29%) in optB88-vdW and 0.29 (25%) in RPBE. In rev-vdW-DF2, all of them were too strong. RPBE's error is mostly that of NH₃ and two alkanes, which it binds too weakly or not at all. In rev-vdW-DF2, 7 differences between them of over 0.2 eV (0.61 on average) were 25% off, and 100% had the right sign. So rev-vdW-DF2 missed our pass mark (0.2 eV and 25%, with differences under 50% off and 85% right in sign). Trends between faces are barely tested. No measured case had a halogen, a precursor or a large ligand, or was on Mo or a compound.", "A random 75 early fragments were searched again, about three times as hard and from another seed. In rev-vdW-DF2 that found a state over 0.1 eV lower (3% of a mean formation energy) in 6 of them, by at most 0.8 eV. The larger ones among them had had about 50 to 65 starts on PET-MAD, where later ones have 112."], "adsorption_energy_eV": {"reaction": "cyclo[CH2CH2CH2CHCH](g) → cyclo[CH2CH2CH2CHCH]*", "rev-vdW-DF2": -1.23, "r²SCAN+rVV10": -1.45, "optB88-vdW": -1.25, "RPBE": -0.26, "range": "1.19 eV, 114% of their mean size (0.22 eV without RPBE)", "signs": "agree"}, "formation_energy_eV": {"reaction": "5 CH4(g) → cyclo[CH2CH2CH2CHCH]* + 6 H2(g)", "rev-vdW-DF2": 3.58, "r²SCAN+rVV10": 3.97, "optB88-vdW": 3.55, "RPBE": 5.11, "range": "1.56 eV, 38% of their mean size (0.42 eV without RPBE)", "signs": "agree"}, "desorption": {"about": "Whole, by detailed balance with an ideal gas, assuming that every collision sticks with no barrier, on 15 sites a nm². It may react sooner. The adsorbate's atoms vibrate harmonically on a rigid slab, with imaginary modes and those under 50 cm⁻¹ raised to that, which understates the entropy of what is loosely bound.", "°C": [200, 300, 400], "rev-vdW-DF2_zero_point_change_on_adsorbing_eV": 0.04, "free_energy_of_adsorption_at_10_Pa_eV": {"rev-vdW-DF2": [0.17, 0.46, 0.74], "r²SCAN+rVV10": [-0.05, 0.24, 0.52], "optB88-vdW": [0.15, 0.44, 0.72]}, "log10_rate_constant_per_s": {"rev-vdW-DF2": [5.8, 8.0, 9.4], "r²SCAN+rVV10": [3.5, 6.0, 7.8], "optB88-vdW": [5.6, 7.8, 9.3], "range": [2.3, 2.0, 1.6]}, "unbound_at_this_structure_or_too_weakly_bound_for_a_rate_in": ["RPBE"]}, "in_rev-vdW-DF2": {"bonded": "C to 1 Si (×2)", "bonds_to_the_slab_Å": {"C1–Si(s)": [1.94], "C3–Si(s)": [1.95]}, "own_bonds_Å": {"C1–C3": 1.59, "C3–C5": 1.54, "C5–C8": 1.53, "C1–C11": 1.56, "C8–C11": 1.53}, "bader_charge_e": -1.14, "bader_charges_e": {"C1": -0.6, "C3": -0.59, "C5": 0.04, "C8": 0.04, "C11": 0.04}, "work_function_eV": {"clean": 4.95, "with_it": 4.71}, "largest_move_of_a_slab_atom_Å": 0.39, "wavenumbers_cm-1": "63 73 144 175 271 297 441 546 575 669 792 838 858 893 908 980 1000 1018 1033 1059 1130 1167 1173 1217 1226 1269 1285 1289 1424 1432 1446 2880 2915 2922 2932 2949 2960 2963 2984", "poses_and_their_eV_above_it_on_the_structures_mesh": [["C to 1 Si (×2)", 0.0], ["C to 1 Si; C to 1 Ir", 0.05], ["C to 1 Si; C to 1 Ir", 0.09], ["C to 1 Si; C to 1 Ir", 0.12], ["C to 1 Si; C to 1 Ir", 0.17]], "structure_Å": "C1 0.00 0.00 2.01; H2 0.93 0.12 2.59; C3 -0.40 -1.54 2.01; H4 0.43 -2.15 2.40; C5 -1.65 -1.61 2.93; H6 -2.30 -2.47 2.70; H7 -1.33 -1.71 3.98; C8 -2.33 -0.27 2.71; H9 -3.11 -0.04 3.46; H10 -2.83 -0.27 1.72; C11 -1.18 0.74 2.71; H12 -1.45 1.68 2.22; H13 -0.90 0.98 3.75; Si(s) 0.38 0.68 0.23; Si(s) -0.77 -2.26 0.23"}, "run_times": ["a search for a fragment's poses with the learned potential PET-MAD (109 atoms): 766 s on 16 vCPUs (Intel Xeon).", "relaxations with a learned potential, and not DFT (109 atoms): 18 s on one shared H100.", "rev-vdW-DF2 relaxation of a slab, 6 runs (96 to 109 atoms): 55 to 304 s each on 16 vCPUs (AMD EPYC, Intel Xeon).", "rev-vdW-DF2 single point on a slab, with a search for lower electronic states, 4 runs (96 to 109 atoms): 29 to 863 s each on 16 vCPUs (AMD EPYC, Intel Xeon).", "r²SCAN+rVV10 single point on a slab, with a search for lower electronic states, 2 runs (96 to 109 atoms): 116 to 656 s each on 16 vCPUs (AMD EPYC, Intel Xeon).", "optB88-vdW single point on a slab, with a search for lower electronic states, 2 runs (96 to 109 atoms): 31 to 66 s each on 16 vCPUs (AMD EPYC).", "RPBE single point on a slab, with a search for lower electronic states, 2 runs (96 to 109 atoms): 21 to 99 s each on 16 vCPUs (AMD EPYC, Intel Xeon).", "rev-vdW-DF2 force constants of an adsorbate by finite differences in the DFT code, 3 runs (109 atoms): 596 to 1,572 s each on 16 vCPUs (AMD EPYC, Intel Xeon)."]}